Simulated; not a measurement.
{"formula": "NH4Sn(SO4)F", "space_group": "P2_1/c", "property": "band gap under pressure", "method": {"name": "r²SCAN+rVV10, from cells of slightly less and more volume with the shape and atoms relaxed, at 0 K", "program": "dft", "known_error": "In our tests of r²SCAN on nine mostly stiff crystals without moments, the gap's dE/d ln V was on average 1.0 eV from the measured one and its dE/dP 7 meV per GPa, though a soft crystal's error per GPa can be many times that."}, "notes": ["Its molecules, chains or layers are only weakly bound to one another, so the modulus, and any slope per GPa, is rough.", "The slopes leave out spin–orbit coupling, which can change them.", "The remaining notes are on the crystal's structure and ground state.", "The gap in r²SCAN+rVV10 is typically 20 to 30% too narrow, by our tests."], "caution": "The crystal's structure or ground state is in some doubt; see the notes after the results.", "values": {"gap_slope_with_pressure_meV_per_GPa": -71.5, "gap_slope_with_log_volume_eV": 1.71, "least_direct_gap_slope_with_log_volume_eV": 1.36, "hydrostatic_bulk_modulus_GPa": 24.0}, "structure": {"cell": {"a": 4.79, "b": 13.935, "c": 8.107, "beta": 89.87}, "sites": [["N", "4e", 0.2354, 0.0518, 0.2399], ["H", "4e", 0.048, 0.0743, 0.2885], ["H", "4e", 0.2325, 0.06, 0.1138], ["H", "4e", 0.2641, -0.0198, 0.2645], ["H", "4e", 0.3979, 0.0902, 0.2901], ["Sn", "4e", 0.1823, 0.7388, 0.9757], ["S", "4e", 0.2793, 0.1443, 0.765], ["O", "4e", 0.1231, 0.1307, 0.6063], ["O", "4e", 0.2045, 0.2405, 0.8323], ["O", "4e", 0.2161, 0.0674, 0.8805], ["O", "4e", 0.4162, 0.6439, 0.7753], ["F", "4e", 0.2708, 0.6309, 0.1363]], "relaxed_in": "r²SCAN+rVV10", "starting_structure": "a measured one from the Crystallography Open Database"}, "ground_state": {"method": "r²SCAN+rVV10", "program": "dft", "energy_above_hull_meV_per_atom": 45, "band_gap_eV": 4.46, "band_gap_with_spin_orbit_eV": 4.44, "magnetic_order": "none"}, "notes_on_the_results": {"notes": ["With 2% less and more volume (steps of 0.02 in ln V), and the shape and atoms relaxed, the pressure changes by +0.50 and −0.46 GPa, which is a bulk modulus of 24.0 GPa. Each 1% of volume changes a by 0.18%, b by 0.62% and c by 0.21%, and the angles too.", "The r²SCAN+rVV10 gap changes by −35 meV when squeezed and by +34 meV when stretched, so dE/d ln V is 1.71 eV and dE/dP is −71.5 meV per GPa.", "The least direct gap changes by −30 meV when squeezed and by +24 meV when stretched, so its dE/d ln V is 1.36 eV and its dE/dP is −56.7 meV per GPa.", "The remaining notes are on the crystal's structure and ground state.", "Learned potentials relaxed some other structures of this formula and put them higher, and DFT didn't calculate them, so one may still be lower."]}, "run_times": {"this_property": ["r²SCAN+rVV10 relaxation in a fixed cell, 7 runs (48 atoms, 72 k-points): from 20 s (1 step) to 94 s (9 steps) on 16 vCPUs (AMD EPYC), summing to 6.5 min.", "r²SCAN+rVV10 single point with band energies, 3 runs (48 atoms, 20 k-points, bands at 35 k-points): 17 to 21 s each on 16 vCPUs (AMD EPYC), summing to 55 s.", "Together these used 2.0 vCPU-hours."]}}